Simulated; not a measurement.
{"formula": "Hf3Mn8Al", "space_group": "P3m1", "property": "Bader charges", "method": {"name": "r²SCAN, with Bader's analysis of the density", "program": "our DFT code", "known_error": "In our tests on over 100 crystals, our DFT code's and VASP's mean charges of an element differed by 0.01 e in the median, and by about 0.3 e at most, in perchlorates, where our DFT code's match a calculation with all the electrons."}, "notes": ["Sites are numbered by element in the order of the structure's list, and are given only where an element's atoms differ by 0.05 e or more.", "A range is over the atoms of one site, which the magnetic order or its distortion makes unlike.", "A Bader charge is not an oxidation state: in a salt it's usually smaller, and in an alloy it also counts how the atoms share the space.", "Our own script averages the atoms' charges, and gives any maximum of the density on a bond between two like atoms of a non-metal or metalloid to those atoms.", "Electrons between the atoms, as in an electride, count as an atom's unless the density has a maximum there.", "The values leave out spin–orbit coupling.", "The remaining notes are on the crystal's structure and ground state.", "r²SCAN can give a metal moments that are too large, or that the real one lacks, and can choose the wrong order.", "r²SCAN's large moments on Mn made several metals' volumes over 5% too large in our tests."], "caution": "The crystal's structure or ground state is in some doubt; see the notes after the results.", "structure": {"cell": {"a": 5.094, "c": 8.132}, "sites": [["Hf", "1a", 0, 0, 0], ["Hf", "1a", 0, 0, 0.3653], ["Hf", "1b", "1/3", "2/3", 0.5137], ["Mn", "1c", "2/3", "1/3", 0.4345], ["Mn", "1c", "2/3", "1/3", 0.9352], ["Mn", "3d", 0.495, 0.505, 0.1853], ["Mn", "3d", 0.8382, 0.1618, 0.6888], ["Al", "1b", "1/3", "2/3", 0.8774]], "relaxed_in": "r²SCAN", "starting_structure": "a calculated one, made by putting other elements into a structure from the Materials Project or the Crystallography Open Database and relaxing it with the learned potential PET-OMat"}, "values": {"mean_charges_e": {"Hf": 1.19, "Mn": -0.49, "Al": 0.35}, "charges_of_unlike_sites_e": {"Mn1": -0.52, "Mn2": -0.42, "Mn3": -0.53, "Mn4": {"from": -0.49, "to": -0.43}}, "mean_basin_volumes_Å3": {"Hf": 15.3, "Mn": 15.3, "Al": 14.6}}, "ground_state": {"method": "r²SCAN", "program": "our DFT code", "energy_above_hull_meV_per_atom": 35, "magnetic_order": "antiferromagnetic"}, "notes_on_the_results": {"notes": ["The remaining notes are on the crystal's structure and ground state.", "A non-collinear magnetic order, of which none was calculated, is likely to be lower.", "In its magnetic order, a distortion strains the crystal by up to 1.4% and shifts atoms by up to 0.06 Å, which is averaged out in the structure that is given."]}, "run_times": {"this_property": ["Our DFT code, r²SCAN single point with Bader charges (24 atoms, 240 k-points, spin-polarised): 3.0 min on 16 vCPUs (AMD EPYC)."]}}